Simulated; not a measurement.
{"formula": "YBiS3", "space_group": "P2_1/m", "property": "refractive index and optical absorption", "method": {"name": "r²SCAN with spin–orbit coupling, by independent particles, with the shift that would give HSE06's gap without the coupling, and without excitons, local fields or phonons", "program": "dft", "known_error": "In our tests it missed 15 measured gaps of compounds of Tl, Pb or Bi by 0.4 eV on average, mostly too low, and eight refractive indices were 4% too high."}, "notes": ["Each transition is smeared by 0.1 eV, which limits how well an onset is placed.", "Local fields would lower the index and the absorption most for light polarised perpendicular to its layers. In our tests on four layered semiconductors, that index less the one within the layers was 0.2 to 0.6 too high, so a large birefringence may be half the real one, and a small one many times too small or of the wrong sign.", "The remaining notes are on the crystal's structure and ground state.", "Without spin–orbit coupling, the gap in r²SCAN+rVV10 of a compound of Pb, Bi or Po can be far wider than the real one, as it is in PbTe and Bi₂Te₃.", "With spin–orbit coupling a gap in r²SCAN+rVV10 is usually too narrow, so it needn't be nearer the real one than the gap without."], "structure": {"cell": {"a": 7.118, "b": 3.995, "c": 9.071, "beta": 90.48}, "sites": [["Y", "2e", 0.0751, 0.25, 0.1959], ["Bi", "2e", 0.4149, 0.25, 0.8017], ["S", "2e", 0.096, 0.25, 0.6577], ["S", "2e", 0.4174, 0.25, 0.3399], ["S", "2e", 0.7824, 0.25, 0.9899]], "relaxed_in": "r²SCAN+rVV10", "starting_structure": "a calculated one from the Alexandria database"}, "values": {"refractive_index_at_long_wavelengths": 2.79, "electronic_permittivity": 7.81, "refractive_index_at_589_nm": 3.26, "refractive_index_at_589_nm_by_polarisation": {"at 16° from c": 2.92, "at 16° from a": 3.34, "along b": 3.49}, "birefringence_at_long_wavelengths": 0.295, "birefringence_at_589_nm": 0.575, "abbe_number": null, "onset_of_direct_absorption_at_1_per_μm_eV": 2.18, "onset_above_band_gap_eV": 0.35, "onset_of_direct_absorption_at_10_per_μm_eV": 2.58, "direct_absorption_at_589_nm_per_μm": 0, "efficiency_of_an_ideal_solar_cell_0.5_μm_thick_by_direct_absorption_percent": 15.2}, "ground_state": {"method": "r²SCAN+rVV10", "program": "dft", "energy_above_hull_meV_per_atom": 53, "magnetic_order": "none"}, "notes_on_the_results": {"notes": ["Every transition is moved up by 0.39 eV, which without the coupling would make the least direct gap 2.57 eV, as in HSE06. The coupling narrows r²SCAN's least direct gap by 0.39 eV, to 1.80 eV, which the shift makes 2.18 eV. It narrows r²SCAN's band gap by 0.33 eV, and the same change turns the 2.17 eV in HSE06 into 1.84 eV.", "The polarisations' onsets lie close together: their spread, from where one reaches 1 per μm to where all do, is 0.03 eV.", "Up to 9 eV, the mean ε₂, smoothed, has a peak of 13 at 4.6 eV.", "The mean index rises by 0.2631 from 656 to 486 nm, for an Abbe number of 8.6, which doesn't count, since the crystal absorbs at or near those wavelengths.", "Sunlight (AM1.5G) offers 18.7 mA/cm² above the band gap of 1.84 eV, of which a film 500 nm thick on a mirror, with no reflection at its front, absorbs 10.9 by direct transitions. With only the radiative loss of a perfect absorber with that gap, a film's efficiency would be 15.2%. With so indirect a gap a real film also absorbs with a phonon's help, as silicon does, and could be far more efficient.", "Without the coupling, by the same functional and shift, absorption would reach 1 per μm at 2.70 eV, which is 0.53 eV above its band gap of 2.17 eV; the spread between polarisations would be 0.46 eV; the index at 589 nm would be 2.97; a film's efficiency would be 7.3%."]}, "run_times": {"this_property": ["r²SCAN single point, 2 runs (10 atoms): 6 s (40 k-points) and 15 s (144 k-points) on 4 vCPUs (AMD EPYC).", "r²SCAN single point with band energies (10 atoms, 40 k-points, bands at 96 k-points): 7 s on 16 vCPUs (AMD EPYC).", "r²SCAN single point with band energies (10 atoms, 40 k-points, bands at 27 k-points): 10 s on 4 vCPUs (AMD EPYC).", "HSE06 single point with band energies (10 atoms, 36 k-points, bands at 2 k-points): 21 s on 16 vCPUs (AMD EPYC).", "r²SCAN+SOC single point with band energies (10 atoms, 40 k-points, with a search for the band edges over many further k-points): 9 s on 16 vCPUs (AMD EPYC).", "r²SCAN+SOC single point with independent-particle optics (10 atoms, 72 k-points, 1,944-point k-mesh for the optics, 116 empty bands): 17 min on 32 vCPUs (AMD EPYC).", "r²SCAN single point with independent-particle optics (10 atoms, 72 k-points, 1,944-point k-mesh for the optics, 58 empty bands): 1.9 min on 16 vCPUs (AMD EPYC).", "r²SCAN single point with independent-particle optics (10 atoms, 72 k-points, 58 empty bands): 4.3 min on 4 vCPUs (AMD EPYC).", "Together these used 10 vCPU-hours."]}}